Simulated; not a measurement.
{"formula": "C4H16Ga2MnN4S4", "space_group": "C2/c", "property": "effective masses", "method": {"name": "r²SCAN+rVV10 without spin–orbit coupling or phonons, as the bare bands' conductivity masses, averaged over each edge's carriers at 300 K", "program": "The DFT code and BoltzTraP2 26.3.1", "known_error": "We have no test on magnets or on bands as narrow as its electrons' and holes', whose masses depend strongly on the functional, and whose real carriers often hop as small polarons."}, "notes": ["A carrier's mass is the harmonic mean over directions.", "The distance to the next band is the least at one k-point, among the states within 0.1 eV of the edge.", "The moments are held in their order, which a real crystal may have lost at 300 K. Another order, even of nearly the same energy, can halve or double a heavy mass.", "Values are capped at 50 mₑ. A heavier mass is only rough, and the interpolation's noise can make it far too light.", "The remaining notes are on the crystal's structure and ground state.", "Without a U, the gap in r²SCAN+rVV10 of a compound with moments on an open d shell can be several times too narrow.", "r²SCAN+rVV10 can choose the wrong magnetic order, or give one to a crystal that really has none."], "caution": "Some of these results are doubtful; see the notes after them.", "values": {"electron_mass_mₑ": 7.5, "electron_masses_by_direction_mₑ": {"at 3° from c": 6.5, "along b": 7.5, "at 3° from the normal to the bc plane": 8.9}, "electron_density_of_states_mass_mₑ": 5.3, "effective_density_of_conduction_states_at_300_K_per_cm3": 3.1e+20, "distance_to_the_next_conduction_band_of_its_spin_eV": 0.0, "hole_mass_mₑ": "over 50", "hole_masses_by_direction_mₑ": {"along c": "over 50", "along b": "over 50", "normal to the bc plane": "over 50"}, "hole_density_of_states_mass_mₑ": 19, "effective_density_of_valence_states_at_300_K_per_cm3": 2.1e+21, "distance_to_the_next_valence_band_of_its_spin_eV": 0.0}, "structure": {"cell": {"a": 14.057, "b": 7.795, "c": 12.067, "beta": 100.11}, "sites": [["N", "8f", 0.1406, 0.0401, 0.9545], ["N", "8f", 0.2408, 0.1438, 0.1708], ["H", "8f", 0.0595, 0.0741, 0.0823], ["H", "8f", 0.0755, 0.145, 0.5491], ["H", "8f", 0.0825, 0.079, 0.8972], ["H", "8f", 0.1702, 0.06, 0.4184], ["H", "8f", 0.1728, 0.0762, 0.7292], ["H", "8f", 0.1937, 0.3607, 0.7772], ["H", "8f", 0.1965, 0.2194, 0.2084], ["H", "8f", 0.2512, 0.1159, 0.6313], ["Mn", "4c", 0.25, 0.25, 0], ["Ga", "8f", 0.0007, 0.4873, 0.3738], ["C", "8f", 0.1105, 0.0193, 0.5592], ["C", "8f", 0.1969, 0.0279, 0.6537], ["S", "4e", 0, 0.266, 0.25], ["S", "4e", 0, 0.7083, 0.25], ["S", "8f", 0.1241, 0.4972, 0.0259]], "relaxed_in": "r²SCAN+rVV10", "starting_structure": "a measured one from the Crystallography Open Database"}, "ground_state": {"method": "r²SCAN+rVV10", "program": "dft", "energy_above_hull_meV_per_atom": 69, "magnetic_order": "antiferromagnetic"}, "notes_on_the_results": {"notes": ["Holes: 190 mₑ along c, 230 along b and 3500 normal to the bc plane, with a harmonic mean of 300. Their density-of-states mass, with all bands and valleys, is 19.4 mₑ. At the edge's own wavevector, the next band of its spin lies 0.01 eV lower. Among the states within 0.1 eV of the edge, that vertical distance falls to zero.", "HSE06 puts a band edge in another valley, so the masses may differ from these.", "The magnetic cell is twice as large as the crystal's primitive cell. That folds the bands, so the next band can be the same one, brought from another wavevector.", "A check of the slopes at some points suggests that the interpolation makes the holes about 12% too heavy.", "The remaining notes are on the crystal's structure and ground state.", "The spins lie 7.2 Å or more apart and hardly couple, so they would be paramagnetic at all but the lowest temperatures."]}, "run_times": {"this_property": ["r²SCAN+rVV10 single point with band energies, 8 runs (124 atoms, 32 k-points, spin-polarised): from 61 s (bands at 2 k-points) to 8.3 min (bands at 160 k-points) on 16 vCPUs (AMD EPYC), summing to 35 min.", "BoltzTraP2, band interpolation and Boltzmann transport (124 atoms, 24 bands, 100 irreducible k-points): 6 s on 4 vCPUs (AMD EPYC).", "Together these used 9.4 vCPU-hours."]}}